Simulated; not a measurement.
{"formula": "ScCu2Zn9", "space_group": "I4_1/amd", "property": "optical response and colour of a metal", "method": {"name": "r²SCAN", "program": "dft", "known_error": "In our tests on 21 metals, its reflectance near 633 nm missed the measured one by 4 percentage points in the median, but by 19 to 28 in copper, TiN and AuAl₂, and in an earlier test by 38 in VN."}, "notes": ["The spectrum is that of independent particles, without local fields or spin–orbit coupling. The free electrons' damping isn't calculated, but taken as 0.1 eV. The transitions between bands are smeared by 0.1 eV, and their lifetimes, which would smooth peaks and dips, are left out.", "A reflectance is a flat surface's at normal incidence, and the colour is that of its mirror reflection in daylight. They and ε are means over polarisations. The film is free-standing and has that mean ε, and the sunlight is AM1.5G. The sphere is far smaller than the wavelength, and a value for a range is a mean over photon energy. The dip is the lowest clear local minimum from 390 to 750 nm, and its place is only rough.", "The lowest plasmon is taken as the first energy at which ε₁ rises through zero with an ε₂ under 2, or under 5 if that zero is sharp. The strongest peak of energy loss can lie far higher. Over 8 eV ε₁ often grazes zero, so the plasmon can be many eV wide, and another zero could have counted. Its energy hasn't been tested against measurement."], "structure": {"origin_choice": 2, "cell": {"a": 10.257, "c": 6.544}, "sites": [["Sc", "4a", 0, 0.75, 0.125], ["Cu", "8d", 0, 0, 0.5], ["Zn", "4b", 0, 0.25, 0.375], ["Zn", "32i", 0.1209, 0.0471, 0.1792]], "relaxed_in": "r²SCAN", "starting_structure": "a calculated one from the Alexandria database"}, "values": {"unscreened_plasma_energy_of_free_electrons_eV": 4.25, "least_unscreened_plasma_energy_over_polarisations_eV": 3.7, "polarisation_of_plasmon_and_onset": "across c", "lowest_plasmon_eV": 12.57, "interband_onset_eV": null, "reflectance_percent": {"450 nm": 61, "550 nm": 58, "633 nm": 62, "650 nm": 62}, "permittivity_at_633_nm": {"ε1": -5.1, "ε2": 28}, "dip_in_reflectance": {"wavelength_nm": 510, "reflectance_percent": 57}, "interband_ε2": {"0.5 eV": 89, "0.75 eV": 65, "1 eV": 48, "1.25 eV": 35, "1.5 eV": 30, "2 eV": 26, "3 eV": 23, "5 eV": 4.5}, "plasmonic_quality_−ε1/ε2_at_633_nm": 0.18, "colour_CIELAB": {"L*": 81, "a*": 3, "b*": -2, "C*": 4}, "sunlight_absorbed_by_an_opaque_piece_percent": 35, "daylight_through_a_10_nm_film_percent": 17, "width_of_hyperbolic_range_eV": 0.0, "absorption_of_a_small_sphere_in_water_um2_per_um3": {"400 to 700 nm": 10, "700 to 1350 nm": 4.1}, "mean_interband_ε2_from_800_to_2500_nm": 51}, "ground_state": {"method": "r²SCAN", "program": "dft", "energy_above_hull_meV_per_atom": 3, "magnetic_order": "none"}, "notes_on_the_results": {"notes": ["The free electrons' plasma energy is 4.25 eV (4.5 across c and 3.7 along c). The plasmon is given for light polarised across c, where the crystal conducts best. That polarisation's ε₁ first rises through zero at 2.14 eV, but with an ε₂ of 23 that is too damped to count as a plasmon. The lowest zero that is sharp, or has little loss, is the plasmon at 12.57 eV.", "For light polarised across c, the ε₂ of the transitions between bands is already over 1 at 0.3 eV, the lowest energy that is looked at, so no onset is given. A clear window, in which it stays under 1 just above the plasmon, is looked for only where the plasmon lies under 5 eV.", "At 633 nm, depending on the polarisation, it reflects 58% across c and 68% along c, a contrast of 10 points.", "The absorption of a small sphere of it in water has no strong, clear peak between 0.5 and 5 eV, but rises to 82 μm² per μm³ by 5 eV. The sphere's plasmon needs ε₁ near −3.5 and a small ε₂.", "From 1.24 eV to 1.68 eV, ε₁ is negative for one polarisation and positive for another, and that is the widest of several such stretches. But to count as hyperbolic it has to be larger in size than ε₂ in both, and no such range is 0.05 eV wide. Within that stretch it comes nearest at 1.36 eV, where ε is −11 + 29i across c and 4.5 + 40i along c."]}, "run_times": {"this_property": ["r²SCAN single point with independent-particle optics (24 atoms, 180 k-points, 90-point k-mesh for the optics, 276 bands, k·p interpolation between the k-points): 3.5 min on 4 vCPUs (Intel Xeon)."]}}